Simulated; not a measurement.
{"formula": "KScF4", "space_group": "C2/m", "property": "phonon spectrum", "method": {"name": "harmonic phonons by finite displacements in r²SCAN", "program": "Our DFT code for the forces and phonopy 4.13 for the interpolation, with our own scripts for the force constants and sums", "known_error": "In our tests of r²SCAN, 11 of 136 crystals with a measured structure had an imaginary mode, and in 7 crystals whose lowest mode was at 20i to 73i cm⁻¹, VASP's lay within 9 cm⁻¹ of it."}, "notes": ["The force constants are from frozen waves at 6 distinct wavevectors, on a superlattice that is at least 8 Å across.", "The LO–TO splitting is from Born charges and ε∞ found by perturbation theory in our DFT code with r²SCAN.", "The optical frequencies at Γ are without the shift of the longitudinal modes.", "The zone's boundary is listed only where a wave doubles the cell.", "The dispersion's lines are in the reciprocal axes of the conventional cell, and run from Γ up to the wave that doubles the primitive cell. A point with * is interpolated, which is least sure for the lowest branches, and can make a real mode imaginary. At ζ = 0 the longitudinal modes have their shift for that direction. On a superlattice under 10 Å across, a low mode with * can be off by half or more, as one was in our test of HfVGe.", "A negative frequency is an imaginary one.", "Wavevectors q are in the reciprocal axes of the conventional cell.", "The remaining notes are on the crystal's structure and ground state.", "The gap of a halide in r²SCAN is typically 25 to 35% too narrow, by our tests."], "caution": "Some of these results are doubtful; see the notes after them.", "values": {"has_imaginary_modes": true, "most_imaginary_frequency_cm-1": -49, "most_imaginary_at": "q = (1/2, 1/2, 0)", "highest_frequency_cm-1": 635, "optical_frequencies_at_gamma_cm-1": [50, 54, 56, 57, 72, 73, 81, 83, 84, 93, 98, 98, 98, 100, 102, 113, 118, 120, 125, 127, 127, 136, 138, 140, 144, 152, 155, 160, 165, 166, 167, 169, 171, 176, 178, 185, 191, 192, 196, 197, 201, 213, 214, 217, 226, 249, 254, 256, 269, 274, 316, 325, 388, 416, 437, 456, 457, 461, 462, 465, 486, 497, 512, 528, 529, 558, 574, 590, 607], "highest_longitudinal_frequency_at_gamma_cm-1": 635, "frequencies_at_zone_boundary_cm-1": {"q = (1/2, 1/2, 0)": [-49, -31, 24, 48, 54, 56, 60, 70, 72, 80, 84, 91, 92, 95, 101, 110, 113, 118, 121, 124, 130, 136, 142, 143, 148, 157, 157, 164, 165, 169, 172, 175, 181, 187, 192, 200, 203, 215, 217, 222, 228, 237, 240, 241, 244, 245, 250, 253, 254, 288, 304, 363, 386, 398, 401, 414, 418, 419, 448, 453, 462, 472, 491, 493, 497, 503, 510, 514, 575, 594, 595, 606], "q = (1/2, 1/2, 1/2)": [-44, -38, 30, 45, 50, 60, 67, 73, 73, 76, 80, 87, 94, 98, 105, 108, 118, 119, 122, 125, 129, 134, 139, 142, 149, 153, 155, 160, 162, 167, 176, 177, 178, 185, 188, 197, 205, 218, 222, 225, 232, 235, 239, 242, 245, 247, 252, 254, 261, 271, 308, 361, 390, 390, 410, 412, 414, 420, 449, 453, 462, 472, 491, 494, 498, 502, 510, 514, 578, 588, 596, 608], "q = (0, 0, 1/2)": [26, 27, 34, 42, 48, 60, 72, 72, 77, 83, 86, 89, 91, 91, 93, 96, 100, 104, 107, 117, 118, 121, 128, 130, 135, 136, 139, 144, 155, 158, 162, 162, 164, 167, 169, 170, 178, 185, 185, 192, 193, 196, 197, 202, 213, 214, 223, 247, 254, 254, 268, 268, 279, 303, 332, 385, 418, 434, 456, 457, 461, 462, 483, 495, 513, 521, 528, 558, 574, 582, 604, 628], "q = (1, 0, 0)": [26, 41, 43, 51, 54, 63, 65, 66, 68, 74, 77, 88, 92, 94, 105, 106, 108, 112, 114, 117, 123, 125, 127, 134, 136, 139, 142, 145, 151, 153, 158, 160, 165, 168, 170, 173, 180, 184, 188, 194, 194, 200, 204, 207, 213, 215, 224, 229, 245, 252, 255, 263, 267, 313, 326, 392, 430, 434, 456, 457, 461, 462, 466, 487, 488, 528, 534, 558, 574, 584, 599, 624], "q = (1, 0, 1/2)": [37, 44, 49, 50, 54, 57, 62, 70, 72, 72, 87, 89, 93, 93, 96, 100, 106, 111, 113, 116, 117, 128, 133, 135, 135, 140, 143, 148, 151, 158, 162, 162, 163, 166, 171, 172, 173, 181, 188, 191, 194, 195, 200, 212, 213, 215, 220, 226, 244, 251, 264, 264, 285, 293, 338, 385, 429, 433, 456, 457, 461, 462, 476, 480, 499, 513, 538, 556, 583, 588, 603, 613]}, "dispersion_cm-1": {"(ζ, 0, 0)": {"ζ = 0": [0, 0, 0, 50, 55, 56, 57, 72, 73, 81, 84, 84, 98, 98, 98, 99, 100, 113, 113, 120, 125, 127, 127, 130, 138, 140, 144, 146, 152, 155, 164, 165, 167, 167, 169, 171, 176, 179, 185, 191, 192, 196, 197, 201, 213, 214, 217, 227, 249, 254, 268, 269, 274, 316, 325, 388, 416, 437, 456, 457, 461, 462, 467, 489, 512, 526, 528, 558, 570, 590, 600, 632], "ζ = 1/2*": [24, 25, 37, 45, 55, 57, 62, 64, 72, 76, 84, 89, 91, 95, 103, 103, 107, 110, 116, 117, 123, 127, 129, 131, 138, 140, 141, 148, 151, 154, 160, 162, 165, 167, 170, 171, 178, 183, 190, 191, 195, 199, 199, 204, 213, 215, 219, 228, 247, 253, 262, 267, 270, 314, 325, 390, 421, 439, 456, 457, 461, 462, 467, 487, 499, 517, 546, 550, 573, 587, 600, 628], "ζ = 1": [26, 41, 43, 51, 54, 63, 65, 66, 68, 74, 77, 88, 92, 94, 105, 106, 108, 112, 114, 117, 123, 125, 127, 134, 136, 139, 142, 145, 151, 153, 158, 160, 165, 168, 170, 173, 180, 184, 188, 194, 194, 200, 204, 207, 213, 215, 224, 229, 245, 252, 255, 263, 267, 313, 326, 392, 430, 434, 456, 457, 461, 462, 466, 487, 488, 528, 534, 558, 574, 584, 599, 624]}, "(0, ζ, 0)": {"ζ = 0": [0, 0, 0, 50, 55, 56, 57, 72, 73, 81, 83, 86, 93, 98, 98, 100, 100, 102, 113, 119, 120, 125, 127, 128, 136, 138, 141, 144, 152, 155, 160, 165, 166, 167, 169, 171, 176, 178, 186, 191, 192, 197, 201, 206, 214, 217, 226, 249, 254, 256, 269, 274, 277, 316, 325, 388, 416, 437, 456, 459, 461, 465, 486, 497, 512, 528, 529, 558, 574, 590, 593, 607], "ζ = 1/2*": [-48, -29, 21, 40, 51, 54, 67, 71, 72, 84, 84, 91, 92, 98, 100, 106, 109, 120, 125, 130, 130, 132, 143, 143, 144, 153, 161, 164, 168, 170, 172, 173, 181, 183, 197, 199, 202, 215, 221, 221, 225, 237, 241, 243, 243, 244, 247, 254, 254, 288, 304, 363, 386, 398, 402, 412, 413, 423, 448, 453, 462, 472, 491, 494, 497, 503, 509, 514, 575, 594, 595, 606], "ζ = 1": [26, 41, 43, 51, 54, 63, 65, 66, 68, 74, 77, 88, 92, 94, 105, 106, 108, 112, 114, 117, 123, 125, 127, 134, 136, 139, 142, 145, 151, 153, 158, 160, 165, 168, 170, 173, 180, 184, 188, 194, 194, 200, 204, 207, 213, 215, 224, 229, 245, 252, 255, 263, 267, 313, 326, 392, 430, 434, 456, 457, 461, 462, 466, 487, 488, 528, 534, 558, 574, 584, 599, 624]}, "(0, 0, ζ)": {"ζ = 0": [0, 0, 0, 51, 55, 56, 57, 72, 73, 81, 84, 85, 93, 98, 98, 98, 100, 106, 113, 119, 120, 127, 127, 129, 137, 138, 140, 144, 152, 155, 162, 165, 167, 169, 171, 173, 176, 179, 185, 191, 192, 196, 197, 205, 213, 214, 217, 249, 253, 256, 262, 269, 274, 316, 328, 388, 416, 437, 456, 457, 461, 462, 471, 497, 512, 528, 528, 558, 573, 590, 594, 628], "ζ = 1/4*": [16, 17, 33, 42, 51, 54, 67, 72, 76, 82, 84, 87, 92, 93, 96, 100, 102, 103, 110, 117, 119, 124, 127, 132, 135, 137, 138, 144, 154, 157, 160, 164, 165, 167, 170, 171, 179, 183, 185, 191, 192, 196, 197, 204, 213, 214, 221, 248, 253, 256, 266, 269, 275, 310, 331, 387, 417, 436, 456, 457, 461, 462, 476, 497, 514, 521, 530, 558, 573, 584, 600, 628], "ζ = 1/2": [26, 27, 34, 42, 48, 60, 72, 72, 77, 83, 86, 89, 91, 91, 93, 96, 100, 104, 107, 117, 118, 121, 128, 130, 135, 136, 139, 144, 155, 158, 162, 162, 164, 167, 169, 170, 178, 185, 185, 192, 193, 196, 197, 202, 213, 214, 223, 247, 254, 254, 268, 268, 279, 303, 332, 385, 418, 434, 456, 457, 461, 462, 483, 495, 513, 521, 528, 558, 574, 582, 604, 628]}}, "density_of_states": {"bin_width_cm-1": 40, "percent_of_modes": [2, 10, 14, 13, 13, 10, 8, 3, 2, 3, 3, 6, 6, 2, 4, 2], "percent_imaginary": 0.8}, "mean_frequency_cm-1": null, "zero_point_energy_meV_per_atom": null, "vibrational_entropy_J_per_K_mol_atoms": null, "isochoric_heat_capacity_J_per_K_mol_atoms": null}, "structure": {"cell": {"a": 15.524, "b": 4.08, "c": 13.325, "beta": 108.08}, "sites": [["K", "4i", 0.2446, 0, 0.1357], ["K", "4i", 0.3623, 0, 0.6357], ["Sc", "4i", 0.0268, 0, 0.8603], ["Sc", "4i", 0.1215, 0, 0.6144], ["F", "2a", 0, 0, 0], ["F", "2c", 0, 0, 0.5], ["F", "4i", 0.0449, 0, 0.7158], ["F", "4i", 0.1041, 0, 0.2175], ["F", "4i", 0.1606, 0, 0.929], ["F", "4i", 0.1794, 0, 0.504], ["F", "4i", 0.2344, 0, 0.7326], ["F", "4i", 0.3813, 0, 0.3815], ["F", "4i", 0.4715, 0, 0.1441]], "relaxed_in": "r²SCAN", "starting_structure": "a measured one from the Crystallography Open Database"}, "ground_state": {"method": "r²SCAN", "program": "our DFT code", "energy_above_hull_meV_per_atom": 11, "magnetic_order": "none"}, "notes_on_the_results": {"notes": ["There are imaginary modes at 2 of the 6 wavevectors that were calculated. The lowest calculated mode is 49i cm⁻¹ at q = (1/2, 1/2, 0). It has 95% of its kinetic energy on F. F moves furthest. So the crystal would distort at 0 K, unless zero-point motion prevents it. Heat can make such a structure stable, which harmonic phonons can't show.", "The sums over the modes don't count as values, since they need every mode to be real. With every imaginary mode, which is 0.8% of all, taken as a real one of the same size, the sums over the zone give a mean frequency of 242 cm⁻¹, a zero-point energy of 45.0 meV per atom, and at 298 K an entropy of 29.1 and a heat capacity of 21.6 J/(K·mol of atoms). The lowest gap in the spectrum runs from 439 to 448 cm⁻¹."]}, "run_times": {"this_property": ["Our DFT code, r²SCAN single point (24 atoms, 40 k-points): 29 s on 4 vCPUs (AMD EPYC).", "Our DFT code, r²SCAN single point, 202 runs: from 11 s (24 atoms, 40 k-points) to 33 s (48 atoms, 20 k-points) on 16 vCPUs (AMD EPYC), summing to 71 min.", "Our DFT code, r²SCAN DFPT permittivity and Born charges with their ground state (24 atoms, 36 k-points, further k-points of its own for the field's response): 20 s on 16 vCPUs (AMD EPYC).", "phonopy, phonon spectrum and thermal properties from given force constants (24 atoms): 12 s on 4 vCPUs (AMD EPYC).", "phonopy, phonon density of states from given force constants (24 atoms): 6 s on 4 vCPUs (AMD EPYC).", "phonopy, phonon dispersion from given force constants (24 atoms): 2 s on 4 vCPUs (AMD EPYC).", "Together these used 19 vCPU-hours."]}}